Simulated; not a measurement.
{"formula": "Tl2PbMnO6", "space_group": "R3", "property": "effective masses", "method": {"name": "r²SCAN without spin–orbit coupling or phonons, as the bare bands' conductivity masses, averaged over each edge's carriers at 300 K", "program": "The DFT code and BoltzTraP2 26.3.1", "known_error": "We have no test on magnets, whose masses depend strongly on the functional."}, "notes": ["A carrier's mass is the harmonic mean over directions.", "The distance to the next band is the least at one k-point, among the states within 0.1 eV of the edge.", "The masses are averaged over magnetic domains.", "Spin–orbit coupling on its heavy atoms can change the masses markedly.", "The moments are held in their order, which a real crystal may have lost at 300 K. Another order, even of nearly the same energy, can halve or double a heavy mass.", "The remaining notes are on the crystal's structure and ground state.", "r²SCAN can choose the wrong magnetic order, or give one to a crystal that really has none."], "caution": "Some of these results are doubtful; see the notes after them.", "values": {"electron_mass_mₑ": 0.72, "electron_masses_by_direction_mₑ": {"in the ab plane": 0.83, "along c": 0.56}, "electron_density_of_states_mass_mₑ": 0.83, "effective_density_of_conduction_states_at_300_K_per_cm3": 1.9e+19, "distance_to_the_next_conduction_band_of_its_spin_eV": 0.07, "hole_mass_mₑ": 1.7, "hole_masses_by_direction_mₑ": {"in the ab plane": 1.7, "along c": 1.6}, "hole_density_of_states_mass_mₑ": 2.3, "effective_density_of_valence_states_at_300_K_per_cm3": 8.7e+19, "distance_to_the_next_valence_band_of_its_spin_eV": 0.11}, "structure": {"cell": {"a": 5.626, "c": 14.961}, "sites": [["Tl", "3a", 0, 0, 0], ["Tl", "3a", 0, 0, 0.4805], ["Pb", "3a", 0, 0, 0.2194], ["Mn", "3a", 0, 0, 0.6937], ["O", "9b", 0.0166, 0.2699, 0.6118], ["O", "9b", 0.0305, 0.6469, 0.4271]], "relaxed_in": "r²SCAN", "starting_structure": "a calculated one from the Alexandria database"}, "ground_state": {"method": "r²SCAN", "program": "dft", "energy_above_hull_meV_per_atom": 112, "magnetic_order": "antiferromagnetic"}, "notes_on_the_results": {"notes": ["The gap of these bands, 0.87 eV, is well under HSE06's, 1.47, but HSE06 can overstate the gaps of such compounds, so either may be the nearer.", "The magnetic cell is twice as large as the crystal's primitive cell. That folds the bands, so the next band can be the same one, brought from another wavevector.", "The remaining notes are on the crystal's structure and ground state.", "Without a U, the gap in r²SCAN of a compound with moments on an open d shell can be several times too narrow."]}, "run_times": {"this_property": ["r²SCAN single point with band energies, 6 runs (20 atoms, 160 k-points, spin-polarised): from 33 s (bands at 1 k-point) to 2.5 min (bands at 320 k-points) on 16 vCPUs (Intel Xeon), summing to 11 min.", "BoltzTraP2, band interpolation and Boltzmann transport (20 atoms, 8 bands, 617 irreducible k-points): 10 s on 4 vCPUs (AMD EPYC).", "Together these used 2.8 vCPU-hours."]}}